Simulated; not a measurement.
{"formula": "CaPd4Ge2", "space_group": "P4_2/mnm", "property": "Bader charges", "method": {"name": "r²SCAN, with Bader's analysis of the density", "program": "our DFT code", "known_error": "In our tests on over 100 crystals, our DFT code's and VASP's mean charges of an element differed by 0.01 e in the median, and by about 0.3 e at most, in perchlorates, where our DFT code's match a calculation with all the electrons."}, "notes": ["A Bader charge is not an oxidation state: in a salt it's usually smaller, and in an alloy it also counts how the atoms share the space.", "Our own script averages the atoms' charges, and gives any maximum of the density on a bond between two like atoms of a non-metal or metalloid to those atoms.", "Electrons between the atoms, as in an electride, count as an atom's unless the density has a maximum there."], "values": {"mean_charges_e": {"Ca": 1.43, "Pd": -0.42, "Ge": 0.13}, "mean_basin_volumes_Å3": {"Ca": 13.4, "Pd": 18.5, "Ge": 16.4}}, "structure": {"cell": {"a": 7.904, "c": 3.849}, "sites": [["Ca", "2a", 0, 0, 0], ["Pd", "8i", 0.1721, 0.5766, 0], ["Ge", "4f", 0.274, 0.274, 0]], "relaxed_in": "r²SCAN", "starting_structure": "a calculated one from the Open Quantum Materials Database"}, "ground_state": {"method": "r²SCAN", "program": "our DFT code", "energy_above_hull_meV_per_atom": 8, "magnetic_order": "none"}, "run_times": {"this_property": ["Our DFT code, r²SCAN single point with Bader charges (14 atoms, 400 k-points): 39 s on 4 vCPUs (AMD EPYC)."]}}